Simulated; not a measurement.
{"formula": "TlEuS2", "space_group": "R-3m", "property": "dilute substitutional solute", "of": {"solute": "Sr"}, "method": {"name": "r²SCAN+rVV10 supercell, relaxed in a fixed cell and corrected for its strain", "program": "dft", "known_error": "In pure non-magnetic metals, plain r²SCAN missed 22 measured heats of solution by 0.13 eV on average and up to 0.5, 32 changes of volume by 0.6 Å³ and up to 3.8, with transition metals' the worst, and 18 bindings with a vacancy by 0.07 eV and up to 0.2, and all three heats at saturation were 0.3 to 0.7 eV too high; no compound was checked; no magnet was checked in this functional."}, "notes": ["One atom of Sr took the place of one of Tl or Eu or S in an antiferromagnetic supercell of 56 atoms that repeats every 11.0 Å, and the atoms were relaxed in the fixed cell. Each of three unlike sites was calculated.", "The values leave out spin–orbit coupling.", "The remaining notes are on the crystal's structure and ground state.", "r²SCAN can make the volume of a compound of divalent Eu 5% too small. It also binds trivalent Eu too weakly, by about 0.6 eV for each Eu atom beyond its usual error, in our test against measurement."], "caution": "The crystal's structure or ground state is in some doubt; see the notes after the results.", "structure": {"cell": {"a": 4.145, "c": 21.399}, "sites": [["Tl", "3a", 0, 0, 0], ["Eu", "3b", 0, 0, 0.5], ["S", "6c", 0, 0, 0.2362]], "relaxed_in": "r²SCAN+rVV10", "starting_structure": "a calculated one from the Materials Project"}, "values": {"replaces": "Tl", "heat_of_solution_from_its_element_eV": -5.28, "chemical_potential_of_the_replaced_atom_for_that_heat_from_its_element_eV": -0.63, "heat_of_solution_at_saturation_eV": -0.33, "change_of_volume_Å3_per_solute_atom": -1.0}, "ground_state": {"method": "r²SCAN+rVV10", "program": "dft", "energy_above_hull_meV_per_atom": 34, "magnetic_order": "antiferromagnetic"}, "notes_on_the_results": {"notes": ["Its heat of solution on Tl is −5.28 eV, counted from fcc Sr (space group Fm-3m, ferromagnetic in r²SCAN+rVV10, unlike the real metal; the moments lower that metal by about 8 meV per Sr atom), so dissolving it gives off heat. By these energies the host lies above a mixture of other phases, and so can't grow in equilibrium. The conditions that those would set stand in for its growth, and of them the one that favours the solute most is taken, with a chemical potential, counted from the element at 0 K, of −0.63 eV for Tl, in equilibrium with solid TlS from the Materials Project, solid TlEu₂S₃ (structure by analogy) and solid Eu₃S₄ from the Materials Project. The heat would be −4.29 eV on Eu and −1.80 eV on S, in the growth that favours each. At saturation the heat on Tl is −0.33 eV, with chemical potentials, counted from the elements at 0 K, of −4.94 eV for Sr and −0.62 eV for Tl, in equilibrium with solid TlS from the Materials Project and solid SrS from the Materials Project. With little or no cost even then, it may dissolve far beyond the dilute limit, or form a compound that isn't listed. The host lies 34 meV per atom above its competing phases of other formulas, and is taken as level with them for the chemical potentials, which is a convention: setting them by the host and some of those phases could move a heat by many times that much.", "With the Sr on Tl, relaxing moves the nearest atoms: 6 S by 0.12 Å inwards. The Sr stays on the site, and as nearest neighbours has 6 S at 3.05 Å. By the cell's stress and the host's bulk modulus, each atom of Sr would shrink the crystal by 1.0 Å³, or 4% of a mean atom's volume. The Sr has next to no moment.", "On Eu the Sr would change the volume by −0.1 Å³, and has 6 S at 2.95 Å.", "With the Sr on S, a check fails. Of the 37 atoms over 5.0 Å away, it moves 1 by more than the 0.5 Å that is allowed. The largest such move is S's 0.53 Å, so the supercell may be too small for it, or the crystal unstable. It seems to shift the Fermi level of so small a supercell, which can make its energy far too high. That bears only on a much dearer site's figure.", "No site between the atoms was calculated. Each cell was relaxed again after the Sr had been pushed 0.3 Å off its place, so that no symmetry could hold it. That gained no more than 0.02 eV. A lower form may still have been missed. Zero-point motion and the entropy of vibrations are left out.", "The remaining notes are on the crystal's structure and ground state.", "Its Eu has a moment of about 6 μB, which marks it as trivalent, or nearly so. The real trivalent ion has no moment in its ground state, since its orbital moment, which is left out here, cancels its spin. r²SCAN+rVV10 also puts its one empty majority-spin 4f level at or just above the Fermi level, which closes any real gap or makes it far too narrow.", "r²SCAN puts europium's filled 4f states too high, which often closes a gap. In that functional the crystal's electrons nearly fill whole bands, so the real one may well be a semiconductor.", "r²SCAN+rVV10 can choose the wrong magnetic order in a metal."]}, "run_times": {"this_property": ["Choice of a supercell: 2 s on 16 vCPUs (Intel Xeon).", "r²SCAN+rVV10 single point, 4 runs (spin-polarised): from 83 s (8 atoms, 840 k-points) to 8.1 min (56 atoms, 120 k-points) on 16 vCPUs, summing to 13 min.", "r²SCAN+rVV10 single point, 2 runs (56 atoms, 120 k-points, spin-polarised): 9.4 to 11 min each on 32 vCPUs (Intel Xeon).", "r²SCAN+rVV10 relaxation in a fixed cell, 9 runs (56 atoms, 12 k-points, spin-polarised): from 78 s (5 steps) to 11 min (28 steps) on 16 vCPUs, summing to 36 min.", "Together these used 24 vCPU-hours.", "Its runs, timed or not, include those on the perfect crystal, but not any shared ones behind its elements' energies and its competing phases."]}}